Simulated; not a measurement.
{"formula": "Ba3CaBi2O9", "space_group": "P-3m1", "property": "relaxed structure and formation energy", "method": {"name": "r²SCAN", "program": "dft", "known_error": "On oxides and halides in our tests, it missed measured formation enthalpies by 0.07 eV per atom and volumes by 1% on average. Its competing phases and elements may have used any of our builds. Put on one zero, their energies agreed within 0.13 meV per atom in nine of ten, but about one magnetic run in fifty ended in another state."}, "notes": ["A learned potential took the relaxation's first steps, and DFT finished it. No distortion of lower symmetry was looked for, except any that an order of spins or orbitals brings, so the crystal may be unstable against one.", "The values with spin–orbit coupling rest on a further run, with no atom moved. All the others leave it out. In our tests on four compounds of Pb, formation energies lay 0.12 eV per atom below measured enthalpies on average without the coupling, and 0.03 below with it.", "The hull is built from a list of measured and predicted phases of these elements, in the same method. Most of those were relaxed by a learned potential and then loosely by DFT, which in a few left the potential's cell as it was.", "Without spin–orbit coupling, which lowers free atoms of Tl, Pb, Bi and Po, the cohesive energy is too high.", "A label such as Ba1 counts that element's sites, in the structure's order.", "The formation energy is relative to bcc Ba, fcc Ca, rhombohedral Bi and O₂ molecules."], "caution": "Some of these results are doubtful; see the notes after them.", "values": {"formation_energy_eV_per_atom": -2.234, "energy_above_hull_meV_per_atom": 7, "cohesive_energy_eV_per_atom": 4.79, "band_gap_eV": 0.54, "gap_is_direct": false, "least_direct_gap_eV": 0.67, "density_g_per_cm3": 7.09, "volume_Å3_per_atom": 15.83, "magnetic_order": "none", "formation_energy_with_spin_orbit_eV_per_atom": -2.174, "band_gap_with_spin_orbit_eV": 0.54, "least_direct_gap_with_spin_orbit_eV": 0.65, "dimensions_of_bonding": 3, "is_polar": false, "nearest_neighbours_Å": {"Bi–O": 2.04, "Ca–O": 2.24, "Ba–O": 2.99}, "neighbours": {"Ba1": "12 O (6 at 2.99 and 6 at 3.03 Å) [BaO₁₂ cuboctahedron]", "Ba2": "12 O (6 at 3.04, 3 at 3.05 and 3 at 3.08 Å) [BaO₁₂ cuboctahedron]", "Ca": "6 O at 2.24 Å [CaO₆ octahedron]", "Bi": "6 O (3 at 2.04 and 3 at 2.16 Å) [BiO₆ octahedron]", "O1": "2 Bi at 2.16 Å (180° apart) and 4 Ba (2 at 3.03 and 2 at 3.08 Å)", "O2": "1 Bi at 2.04 Å, 1 Ca at 2.24 Å and 4 Ba (1 at 2.99, 2 at 3.04 and 1 at 3.05 Å)"}, "shortest_distances_of_other_pairs_Å": {"Ba–Bi": 3.66, "Ba–Ca": 3.7}, "lowest_mixture_of_other_formulas": [{"formula": "Ba4CaBi3O12", "space_group": "Im-3m", "share_of_atoms": 0.889, "formation_energy_eV_per_atom": -2.164, "structure_is_from": "the Materials Project"}, {"formula": "BaO2", "space_group": "I4/mmm", "share_of_atoms": 0.067, "formation_energy_eV_per_atom": -2.087, "structure_is_from": "the Materials Project"}, {"formula": "CaO", "space_group": "Fm-3m", "share_of_atoms": 0.044, "formation_energy_eV_per_atom": -3.219, "structure_is_from": "the Materials Project"}], "energy_above_that_mixture_meV_per_atom": -29}, "structure": {"cell": {"a": 6.065, "c": 7.454}, "sites": [["Ba", "1a", 0, 0, 0], ["Ba", "2d", "1/3", "2/3", 0.3392], ["Ca", "1b", 0, 0, 0.5], ["Bi", "2d", "1/3", "2/3", 0.8301], ["O", "3e", 0.5, 0, 0], ["O", "6i", 0.1716, 0.8284, 0.6794]], "relaxed_in": "r²SCAN", "before_relaxation": {"source": "a calculated one from the Alexandria database", "space_group": "P-3m1", "cell": {"a": 6.161, "c": 7.561}, "sites": [["Ba", "1a", 0, 0, 0], ["Ba", "2d", "1/3", "2/3", 0.3382], ["Ca", "1b", 0, 0, 0.5], ["Bi", "2d", "1/3", "2/3", 0.8287], ["O", "3e", 0.5, 0, 0], ["O", "6i", 0.1709, 0.8291, 0.6776]]}}, "notes_on_the_results": {"notes": ["With a gap as narrow as this crystal's, r²SCAN can put the wrong valley lowest, as it does in Ge.", "Through its 12 O, Ba1 shares faces with 6 Ba, 2 Ca and 6 Bi, and corners with 12 Ba. Through its 12 O, Ba2 shares faces with 6 Ba, 3 Ca and 5 Bi, and corners with 12 Ba. Through its 6 O, Ca shares faces with 8 Ba, and corners with 6 Bi. Through its 6 O, Bi shares faces with 8 Ba, and corners with 3 Ca and 3 Bi (Bi–O–Bi 180°).", "The crystal lies 7 meV per atom above another structure of this formula, one from the Materials Project in space group Immm. That structure has a formation energy of −2.241 eV per atom and 15.8 Å³ per atom, and is listed with 30 atoms in its primitive cell. On its own mesh of k-points, that structure's gap is 1.0 eV in r²SCAN.", "No moments survive from a start with parallel spins.", "The band gap is indirect, from A to Γ. The least direct gap lies at Γ.", "Spin–orbit coupling changes the gap by at most a third, and on average narrows the direct gaps by under a third of the least one, so the bands are taken not to be inverted by it.", "At its size, the gap in r²SCAN is typically 20 to 40% too narrow, by our tests, and can be under half the real one."]}, "run_times": {"relaxation_and_ground_state": ["The learned potential PET-MAD, first guess at the structure, which DFT may not use (15 atoms): 12 s on 4 vCPUs (AMD EPYC).", "r²SCAN single point, 3 runs (15 atoms): from 9 s (4×4×4 k-mesh) to 15 s (144 k-points) on 4 vCPUs (AMD EPYC), summing to 36 s.", "r²SCAN relaxation (15 atoms, 100 k-points, 5 steps): 10 s on 16 vCPUs (AMD EPYC).", "r²SCAN single point with band energies (15 atoms, 5×5×5 k-mesh, bands at 84 k-points): 9 s on 16 vCPUs (AMD EPYC).", "r²SCAN single point with band energies (15 atoms, 5×5×5 k-mesh, bands at 36 k-points): 15 s on 4 vCPUs (AMD EPYC).", "r²SCAN+SOC single point with band energies, 2 runs (15 atoms, 4×4×4 k-mesh): 10 s (bands at 9 k-points) and 12 s (with a search for the band edges over many further k-points) on 16 vCPUs (AMD EPYC).", "Together these used 15 vCPU-minutes."]}}